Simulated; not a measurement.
{"formula": "Mn3Pd4Ga", "space_group": "I4/mmm", "property": "orbital make-up of the electronic states", "method": {"name": "r²SCAN, with Löwdin's projections of the states", "program": "our DFT code", "known_error": "In our tests on 61 crystals, our DFT code and VASP agreed within 0.05 eV on a centre and 1 point on a share nine times in ten, but another choice of orbitals often changes a share by 10 to 60% of itself, and typically moves a centre by 0.1 eV, or by 0.3 for an early metal's d and 0.7 for a metal's p."}, "notes": ["Our DFT code projects the states on free atoms' orbitals, made orthogonal by Löwdin's method, and our own script averages over energy, so counts and shares are approximate.", "A shell's centre is the mean energy of the middle 80% of its filled states, over all its element's atoms, and its marks are the means around their 10% and 90% points. Its count includes its share of the bonds, so a formally empty shell has one too.", "Energies are from the Fermi level, and states are counted down to −12 eV, or −17 for Ga 4s and Ga 4p. A shell may have gaps between its marks, so its centre is a mean and needn't be a level. Weight in a distant band can pull a mark far out, and the centre too.", "Densities of states are of both spins, and are converged to about 5%, except beside narrow peaks and in dips. Those at the Fermi level are averaged over about 0.1 eV, so beside a steep edge they take in its tail.", "The rest of the states lies in shells that aren't named, such as most elements' outer s, or in no orbital, as between the atoms. Most metals' empty p shells aren't projected on, so their neighbours' counts and shares take in part of that weight.", "The remaining notes are on the crystal's structure and ground state.", "r²SCAN can give a metal moments that are too large, or that the real one lacks, and can choose the wrong order.", "r²SCAN's large moments on Mn made several metals' volumes over 5% too large in our tests."], "caution": "The crystal's structure or ground state is in some doubt; see the notes after the results.", "structure": {"cell": {"a": 4.037, "c": 14.44}, "sites": [["Mn", "2a", 0, 0, 0], ["Mn", "4e", 0, 0, 0.2504], ["Pd", "8g", 0, 0.5, 0.1222], ["Ga", "2b", 0, 0, 0.5]], "relaxed_in": "r²SCAN", "starting_structure": "a calculated one from the Alexandria database"}, "values": {"filled_shells": {"Mn 3d": {"electrons_per_atom": 5.4, "centre_eV": -3.44, "lower_mark_eV": -5.1, "upper_mark_eV": -1.6}, "Pd 4d": {"electrons_per_atom": 9.4, "centre_eV": -3.52, "lower_mark_eV": -5.2, "upper_mark_eV": -1.8}, "Ga 4s": {"electrons_per_atom": 1.3, "centre_eV": -6.95, "lower_mark_eV": -9.1, "upper_mark_eV": -1.3}, "Ga 4p": {"electrons_per_atom": 2.5, "centre_eV": -3.83, "lower_mark_eV": -6.2, "upper_mark_eV": -0.6}}, "states_at_the_fermi_level_per_eV_per_atom": 0.3, "mean_states_per_eV_per_atom_in_ranges_from_the_fermi_level": {"−1.5 to 0 eV": 0.41, "−0.3 to 0 eV": 0.3, "0 to 0.3 eV": 0.27, "0 to 1.5 eV": 0.56}, "shares_at_the_fermi_level_percent": {"Mn 3d": 30, "Pd 4d": 19, "Ga 4p": 18, "Ga 4s": 3, "the rest": 30}, "states_at_the_fermi_level_per_eV_per_atom_of_its_element": {"Mn 3d": 0.24, "Pd 4d": 0.12, "Ga 4s": 0.066, "Ga 4p": 0.43}}, "ground_state": {"method": "r²SCAN", "program": "our DFT code", "energy_above_hull_meV_per_atom": 17, "magnetic_order": "ferrimagnetic", "kind_of_order_is_decided_in_this_method": false}, "notes_on_the_results": {"notes": ["Within 1.5 eV of the Fermi level the density of states, per eV and atom and averaged over about 0.1 eV, is highest (1.04) at +1.40 eV. Within 1.5 eV of the Fermi level it is lowest (0.24) at +0.35 eV.", "The remaining notes are on the crystal's structure and ground state.", "The magnetic order is undecided, since most of the net moment is that of Mn spins, alone or in chains or layers, on which the other spins' couplings largely cancel, and no order was obtained that differs only in that these alternate.", "In its magnetic order, a distortion shifts atoms by up to 0.02 Å, which is averaged out in the structure that is given."]}, "run_times": {"this_property": ["Our DFT code, r²SCAN single point with density of states (8 atoms, 9×9×9 k-mesh, 17×17×17 k-mesh for the density of states, spin-polarised): 92 s on 16 vCPUs (AMD EPYC)."]}}